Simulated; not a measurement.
{"formula": "Sr3Pd2Ga3", "space_group": "Cmcm", "property": "plasma frequency and Fermi velocity", "method": {"name": "r²SCAN", "program": "The DFT code and BoltzTraP2 26.3.1", "known_error": "In our tests on 28 metals, its plasma frequencies missed the measured ones by 13% in the median and were mostly too high, most of all in the magnets Fe and FeSn, at 1.7 and 2.6 times the measured."}, "notes": ["BoltzTraP2 interpolated the bands from 1725 irreducible k-points. The sums over the Fermi surface are at 300 K, without spin–orbit coupling. The plasma frequency is Drude's, unscreened. All electrons are taken to have one mean free path λ, which isn't calculated. Correlations that make electrons heavier are left out."], "structure": {"cell": {"a": 4.302, "b": 11.508, "c": 16.215}, "sites": [["Sr", "4c", 0, 0.1489, 0.25], ["Sr", "8f", 0, 0.4435, 0.1052], ["Pd", "8f", 0, 0.2679, 0.6094], ["Ga", "4c", 0, 0.8519, 0.25], ["Ga", "8f", 0, 0.1697, 0.0374]], "relaxed_in": "r²SCAN", "starting_structure": "a calculated one from the Alexandria database"}, "values": {"plasma_frequency_eV": 3.17, "rms_fermi_velocity_1e5_m_per_s": 4.52, "resistivity_times_mean_free_path_1e-16_ohm_m2": 24.2, "lowest_plasma_frequency_eV": 1.6, "highest_plasma_frequency_eV": 4.73, "resistivity_times_mean_free_path_along_best_axis_1e-16_ohm_m2": 11.1, "resistivity_times_mean_free_path_along_worst_axis_1e-16_ohm_m2": 78.6}, "ground_state": {"method": "r²SCAN", "program": "dft", "energy_above_hull_meV_per_atom": 40, "magnetic_order": "none"}, "notes_on_the_results": {"notes": ["The plasma frequency is 4.73 eV along a, 2.29 along c and 1.60 along b, with a root mean square of 3.17. On their own k-mesh, these sums have 0.47 states per eV and atom at the Fermi level.", "The resistivity times λ is 11.1 × 10⁻¹⁶ Ω m² along a, 47.3 along c and 78.6 along b, with a harmonic mean of 24.2."]}, "run_times": {"this_property": ["r²SCAN single point with band energies, 10 runs (16 atoms, 120 k-points): from 15 s (bands at 50 k-points) to 69 s (bands at 320 k-points) on 16 vCPUs (AMD EPYC), summing to 8.3 min.", "BoltzTraP2, band interpolation and Boltzmann transport, 5 runs (16 atoms, 10 bands): from 3 s (258 irreducible k-points) to 24 s (1,725 irreducible k-points) on 4 vCPUs (AMD EPYC), summing to 42 s.", "Together these used 2.3 vCPU-hours."]}}